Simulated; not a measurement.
{"formula": "C20H12N2O4Pb", "space_group": "P-1", "property": "spin–orbit splittings at the band edges", "method": {"name": "r²SCAN with spin–orbit coupling", "program": "dft", "known_error": "In our tests on 11 semiconductors with no atom heavier than tellurium, r²SCAN's split-off energies were typically 5% under the measured ones (in Carrier and Wei, arXiv:cond-mat/0403409), while its gaps are usually too narrow, and its spin splittings have had only one test against measurement (Sakano et al., arXiv:1205.3005)."}, "notes": ["The bands, and so the gap, were made self-consistent with spin–orbit coupling, with no atom moved.", "The crystal has an inversion, which with time reversal keeps every level twofold, so no band's spins are split.", "Coordinates of k are in the reciprocal axes of the conventional cell.", "The remaining notes are on the crystal's structure and ground state.", "The gap in r²SCAN+rVV10 is typically 20 to 30% too narrow, by our tests."], "values": {"r²SCAN_gap_without_the_coupling_eV": 2.48, "r²SCAN_gap_with_the_coupling_eV": 2.46, "valence_top_at": "zone-boundary point k = (0, 0.5, 0.5)", "conduction_bottom_at": "zone-boundary point k = (0, 0.5, 0.5)", "valence_spin_splitting_meV": 0, "valence_spin_splitting_coefficient_α_eV_Å": 0, "conduction_spin_splitting_meV": 0, "conduction_spin_splitting_coefficient_α_eV_Å": 0}, "structure": {"cell": {"a": 7.437, "b": 9.813, "c": 13.014, "alpha": 67.5, "beta": 82.45, "gamma": 71.07}, "sites": [["N", "2i", 0.0514, 0.2488, 0.201], ["N", "2i", 0.1966, 0.854, 0.8683], ["H", "2i", 0.0713, 0.2875, 0.7844], ["H", "2i", 0.0621, 0.4755, 0.5714], ["H", "2i", 0.1461, 0.2409, 0.5224], ["H", "2i", 0.1602, 0.2873, 0.3202], ["H", "2i", 0.1926, 0.8261, 0.174], ["H", "2i", 0.2903, 0.3856, 0.8465], ["H", "2i", 0.4121, 0.9524, 0.8389], ["H", "2i", 0.4249, 0.9305, 0.0363], ["H", "2i", 0.4006, 0.4373, -0.008], ["H", "2i", 0.3886, 0.4123, 0.1933], ["H", "2i", 0.3666, 0.6359, 0.3313], ["H", "2i", 0.4836, 0.0694, 0.5452], ["Pb", "2i", 0.1588, 0.8879, 0.6551], ["C", "2i", 0.0682, 0.2826, 0.8693], ["C", "2i", 0.0733, 0.7928, 0.9427], ["C", "2i", 0.0557, 0.2614, 0.0936], ["C", "2i", 0.0666, 0.7802, 0.0551], ["C", "2i", 0.1887, 0.3354, 0.9032], ["C", "2i", 0.1835, 0.3278, 0.0152], ["C", "2i", 0.1689, 0.3013, 0.2333], ["C", "2i", 0.1964, 0.8317, 0.0887], ["C", "2i", 0.2061, 0.3988, 0.5804], ["C", "2i", 0.2223, 0.8992, 0.3749], ["C", "2i", 0.2543, 0.2673, 0.5536], ["C", "2i", 0.2873, 0.5807, 0.6448], ["C", "2i", 0.3162, 0.9027, 0.9019], ["C", "2i", 0.3224, 0.8918, 0.012], ["C", "2i", 0.3036, 0.3847, 0.0518], ["C", "2i", 0.2969, 0.3718, 0.1611], ["C", "2i", 0.3422, 0.4348, 0.6211], ["C", "2i", 0.422, 0.795, 0.3908], ["C", "2i", 0.4412, 0.1719, 0.5666], ["C", "2i", 0.4727, 0.6638, 0.3626], ["O", "2i", 0.1397, 0.6864, 0.5965], ["O", "2i", 0.1136, 0.8871, 0.3149], ["O", "2i", 0.1697, 0.9997, 0.4211], ["O", "2i", 0.3857, 0.5935, 0.7101]], "relaxed_in": "r²SCAN+rVV10", "starting_structure": "a measured one from the Crystallography Open Database"}, "ground_state": {"method": "r²SCAN+rVV10", "program": "dft", "energy_above_hull_meV_per_atom": 181, "magnetic_order": "none"}, "notes_on_the_results": {"notes": ["Without the coupling, neither edge is a threefold level that lies clear of the other bands, so no split-off energy is given."]}, "run_times": {"this_property": ["r²SCAN single point, 2 runs (78 atoms): 12 s (18 k-points) and 31 s (60 k-points) on 16 vCPUs (AMD EPYC).", "r²SCAN single point with band energies, 2 runs (78 atoms, 18 k-points): 17 s (bands at 7 k-points) and 32 s (bands at 68 k-points) on 16 vCPUs (AMD EPYC).", "r²SCAN+SOC single point with band energies (78 atoms, 18 k-points, with a search for the band edges over many further k-points): 51 s on 16 vCPUs (AMD EPYC).", "Together these used 38 vCPU-minutes."]}}